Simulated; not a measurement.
{"formula": "Bi2TiO5", "space_group": "Pnma", "property": "elastic stiffness", "method": {"name": "r²SCAN, from the stresses under small strains with the atoms relaxed, at 0 K", "program": "dft", "known_error": "In our tests of r²SCAN on semiconductors and insulators without moments, the bulk modulus was typically 6% from the measured one (167 crystals), and the shear modulus 4%, mostly too high (57)."}, "notes": ["The values leave out spin–orbit coupling.", "The remaining notes are on the crystal's structure and ground state.", "With spin–orbit coupling a gap in r²SCAN is usually too narrow, so it needn't be nearer the real one than the gap without."], "caution": "Some of these results are doubtful; see the notes after them.", "structure": {"cell": {"a": 11.313, "b": 3.913, "c": 11.049}, "sites": [["Bi", "4c", 0.0807, 0.25, 0.2168], ["Bi", "4c", 0.1386, 0.25, 0.552], ["Ti", "4c", 0.2101, 0.25, 0.8639], ["O", "4c", 0.0107, 0.25, 0.3976], ["O", "4c", 0.0609, 0.25, 0.8159], ["O", "4c", 0.2546, 0.25, 0.0293], ["O", "4c", 0.2525, 0.25, 0.3725], ["O", "4c", 0.3134, 0.25, 0.7308]], "relaxed_in": "r²SCAN", "starting_structure": "a calculated one from the Alexandria database"}, "values": {"bulk_modulus_GPa": null, "shear_modulus_GPa": null, "young_modulus_GPa": null, "poisson_ratio": null, "elastically_stable": null, "elastic_constants_GPa": null, "density_g_per_cm3": 7.41}, "ground_state": {"method": "r²SCAN", "program": "dft", "energy_above_hull_meV_per_atom": 37, "magnetic_order": "none"}, "notes_on_the_results": {"notes": ["A strain of about 1% moves atoms by up to 0.19 Å, too far for the stresses to be taken as linear in it, so there are no reliable elastic constants. The crystal is very soft along that motion, or unstable. Atoms of the site Bi1, counting that element's sites in the structure's order, move furthest, one of them roughly along b, under the strain ε₁ = +1%, ε₄ = +1.5% (x along a and y in the plane of a and b).", "A linear fit to the stresses all the same gives, in GPa, C₁₁ = 91.8, C₁₂ = 39.5, C₁₃ = 29.1, C₂₂ = 152, C₂₃ = 24.3, C₃₃ = 54.4, C₄₄ = 29.5, C₅₅ = 28.1, C₆₆ = −8.5 (atoms relaxed under strains of about 1%, x along a and y in the plane of a and b). By those the crystal would be mechanically unstable, but such a fit can't show that it is. These numbers may be far off, and don't count as results.", "The remaining notes are on the crystal's structure and ground state.", "Another structure of this formula, one from the Materials Project in space group Cmc2_1, lies 23 meV per atom below the crystal.", "The ground state's band edges weren't searched for again with spin–orbit coupling, so its gap with that may be too wide.", "Without spin–orbit coupling, a wide gap in r²SCAN of an oxide of Bi is typically within about 10% of the measured edge of absorption."]}, "run_times": {"this_property": ["r²SCAN relaxation in a fixed cell for the elastic constants, 6 runs (32 atoms, 40 k-points): from 40 s (7 steps) to 61 s (9 steps) on 16 vCPUs (AMD EPYC), summing to 5.4 min."]}}